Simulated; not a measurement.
{"formula": "Gd2GeO5", "space_group": "Pnma", "property": "effective masses", "method": {"name": "r²SCAN without spin–orbit coupling or phonons, as the bare bands' conductivity masses, averaged over each edge's carriers at 300 K", "program": "The DFT code and BoltzTraP2 26.3.1", "known_error": "We have no test on magnets or on bands as narrow as its holes', whose masses depend strongly on the functional, and whose real carriers often hop as small polarons."}, "notes": ["A carrier's mass is the harmonic mean over directions.", "The distance to the next band is the least at one k-point, among the states within 0.1 eV of the edge.", "A density-of-states mass is that of one band with both spins which would hold as many carriers.", "Spin–orbit coupling on its heavy atoms can change the masses markedly.", "The moments are held in their order, which a real crystal may have lost at 300 K. Another order, even of nearly the same energy, can halve or double a heavy mass.", "Values are capped at 50 mₑ. A heavier mass is only rough, and the interpolation's noise can make it far too light.", "Coordinates of k are in the reciprocal axes of the conventional cell.", "The remaining notes are on the crystal's structure and ground state.", "The gap in r²SCAN is typically 20 to 30% too narrow, by our tests.", "r²SCAN can choose the wrong magnetic order, or give one to a crystal that really has none."], "caution": "The crystal's structure or ground state is in some doubt; see the notes after the results.", "values": {"electron_mass_mₑ": 0.53, "electron_masses_by_direction_mₑ": {"along b": 0.47, "along c": 0.53, "along a": 0.6}, "electron_density_of_states_mass_mₑ": 0.42, "effective_density_of_conduction_states_at_300_K_per_cm3": 6.9e+18, "conduction_bottom_at": "Γ", "distance_to_the_next_conduction_band_of_its_spin_eV": 0.46, "distance_to_the_conduction_bottom_of_the_other_spin_eV": 0.02, "hole_mass_mₑ": 5.2, "hole_masses_by_direction_mₑ": {"along b": 2.5, "along c": 5.5, "along a": "over 50"}, "hole_density_of_states_mass_mₑ": 5.3, "effective_density_of_valence_states_at_300_K_per_cm3": 3.1e+20, "valence_top_at": "zone-boundary point k = (0, 0.5, 0.5)", "distance_to_the_next_valence_band_of_its_spin_eV": 0.01, "distance_to_the_valence_top_of_the_other_spin_eV": 0.06}, "structure": {"cell": {"a": 10.435, "b": 3.758, "c": 11.086}, "sites": [["Gd", "4c", 0.1028, 0.25, 0.2181], ["Gd", "4c", 0.1368, 0.25, 0.5555], ["Ge", "4c", 0.1816, 0.25, 0.8754], ["O", "4c", 0.0186, 0.25, 0.841], ["O", "4c", 0.2232, 0.25, 0.033], ["O", "4c", 0.2652, 0.25, 0.7313], ["O", "4c", 0.268, 0.25, 0.3779], ["O", "4c", 0.4905, 0.25, 0.104]], "relaxed_in": "r²SCAN", "starting_structure": "a guess, made by putting other elements into another crystal's structure, and relaxing or resizing it with learned potentials"}, "ground_state": {"method": "r²SCAN", "program": "dft", "energy_above_hull_meV_per_atom": 7, "magnetic_order": "ferrimagnetic", "kind_of_order_is_decided_in_this_method": false}, "notes_on_the_results": {"notes": ["Holes, whose edge lies at the zone-boundary point k = (0, 0.5, 0.5): 2.52 mₑ along b, 5.54 along c and 370 along a, with a harmonic mean of 5.17. Their density-of-states mass, that of one band with both spins which would hold as many carriers as all their valleys do, is 5.31 mₑ. At the edge's own wavevector, the next band of its spin lies 0.09 eV lower. Among the states within 0.1 eV of the edge, that vertical distance falls to about 0.01 eV. The other spin's edge lies about 0.06 eV lower.", "The remaining notes are on the crystal's structure and ground state.", "The crystal lies 7 meV per atom above another structure of this formula, one from the Materials Project in space group P2_1/c.", "The magnetic order is undecided, since the lowest states are too close to rank with confidence.", "The gap depends on the order: in r²SCAN and on the same k-points, another state, with opposed spins and no net moment, has a gap that is 0.06 eV wider."]}, "run_times": {"this_property": ["r²SCAN single point with band energies, 10 runs (32 atoms, 96 k-points, spin-polarised): from 66 s (bands at 5 k-points) to 4.1 min (bands at 160 k-points) on 16 vCPUs (AMD EPYC), summing to 32 min.", "BoltzTraP2, band interpolation and Boltzmann transport (32 atoms, 15 bands, 513 irreducible k-points): 19 s on 4 vCPUs (AMD EPYC).", "Together these used 8.7 vCPU-hours."]}}